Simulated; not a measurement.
{"formula": "Zr2BiP", "space_group": "P6_3/mmc", "property": "optical response and colour of a metal", "method": {"name": "r²SCAN", "program": "dft", "known_error": "In our tests on 21 metals, its reflectance near 633 nm missed the measured one by 4 percentage points in the median, but by 19 to 28 in copper, TiN and AuAl₂, and in an earlier test by 38 in VN."}, "notes": ["The spectrum is that of independent particles, without local fields or spin–orbit coupling. The free electrons' damping isn't calculated, but taken as 0.1 eV. The transitions between bands are smeared by 0.1 eV, and their lifetimes, which would smooth peaks and dips, are left out.", "A reflectance is a flat surface's at normal incidence, and the colour is that of its mirror reflection in daylight. They and ε are means over polarisations. The film is free-standing and has that mean ε, and the sunlight is AM1.5G. The sphere is far smaller than the wavelength, and a value for a range is a mean over photon energy. The dip is the lowest clear local minimum from 390 to 750 nm, and its place is only rough.", "The lowest plasmon is taken as the first energy at which ε₁ rises through zero with an ε₂ under 2, or under 5 if that zero is sharp. The strongest peak of energy loss can lie far higher. Over 8 eV ε₁ often grazes zero, so the plasmon can be many eV wide, and another zero could have counted. Its energy hasn't been tested against measurement."], "values": {"unscreened_plasma_energy_of_free_electrons_eV": 2.43, "least_unscreened_plasma_energy_over_polarisations_eV": 2.32, "polarisation_of_plasmon_and_onset": "none, as they are those of the mean ε", "lowest_plasmon_eV": 17.86, "interband_onset_eV": null, "reflectance_percent": {"450 nm": 45, "550 nm": 48, "633 nm": 48, "650 nm": 48}, "permittivity_at_633_nm": {"ε1": 5.7, "ε2": 18}, "dip_in_reflectance": {"wavelength_nm": 440, "reflectance_percent": 45}, "interband_ε2": {"0.5 eV": 55, "0.75 eV": 44, "1 eV": 33, "1.25 eV": 27, "1.5 eV": 21, "2 eV": 18, "3 eV": 19, "5 eV": 8.6}, "colour_CIELAB": {"L*": 74, "a*": 0, "b*": 2, "C*": 2}, "sunlight_absorbed_by_an_opaque_piece_percent": 48, "daylight_through_a_10_nm_film_percent": 26, "width_of_hyperbolic_range_eV": 0.0, "absorption_of_a_small_sphere_in_water_um2_per_um3": {"400 to 700 nm": 12, "700 to 1350 nm": 5.5}, "mean_interband_ε2_from_800_to_2500_nm": 34}, "structure": {"cell": {"a": 3.869, "c": 13.579}, "sites": [["Zr", "4f", "1/3", "2/3", 0.5988], ["Bi", "2c", "1/3", "2/3", 0.25], ["P", "2a", 0, 0, 0]], "relaxed_in": "r²SCAN", "starting_structure": "a calculated one from the Alexandria database"}, "ground_state": {"method": "r²SCAN", "program": "dft", "energy_above_hull_meV_per_atom": 0, "magnetic_order": "none"}, "notes_on_the_results": {"notes": ["The free electrons' plasma energy is 2.43 eV (2.5 across c and 2.3 along c). The mean ε₁ first rises through zero at 0.36 eV, but with an ε₂ of 76 that is too damped to count as a plasmon. The lowest zero that is sharp, or has little loss, is the plasmon at 17.86 eV.", "Up to 8 eV, the mean ε₂ of the transitions between bands has local peaks of 21 at 3.1 eV and 10 at 6.5 eV. It is already over 1 at 0.3 eV, the lowest energy that is looked at, so no onset is given. A clear window, in which it stays under 1 just above the plasmon, is looked for only where the plasmon lies under 5 eV.", "At 633 nm, depending on the polarisation, it reflects 47% across c and 50% along c, a contrast of 3 points.", "The absorption of a small sphere of it in water has no strong, clear peak between 0.5 and 5 eV, but rises to 59 μm² per μm³ by 5 eV. The sphere's plasmon needs ε₁ near −3.5 and a small ε₂.", "From 5.52 eV to 6.40 eV, ε₁ is negative for one polarisation and positive for another, and that is the widest of several such stretches. But to count as hyperbolic it has to be larger in size than ε₂ in both, and no such range is 0.05 eV wide. Within that stretch it comes nearest at 5.92 eV, where ε is 0.63 + 7.7i across c and −0.81 + 8.1i along c."]}, "run_times": {"this_property": ["r²SCAN single point with independent-particle optics (8 atoms, 484 k-points, 71 empty bands): 17 min on 4 vCPUs (AMD EPYC)."]}}